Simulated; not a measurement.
{"formula": "BiTeAt", "space_group": "P3m1", "property": "spin–orbit splittings at the band edges", "method": {"name": "r²SCAN with spin–orbit coupling", "program": "dft", "known_error": "In our tests on 11 semiconductors with no atom heavier than tellurium, r²SCAN's split-off energies were typically 5% under the measured ones (in Carrier and Wei, arXiv:cond-mat/0403409), while its gaps are usually too narrow, and its spin splittings have had only one test against measurement (Sakano et al., arXiv:1205.3005)."}, "notes": ["The bands, and so the gap, were made self-consistent with spin–orbit coupling, with no atom moved.", "Coordinates of k are in the reciprocal axes of the conventional cell.", "The remaining notes are on the crystal's structure and ground state.", "Nearly all the compounds of At from which the hull is built are copies of like elements' compounds, so a missing competing phase is likelier than usual.", "Spin–orbit coupling, left out unless a result names it, is strong in At. In our r²SCAN tests it raised four astatides' formation energies by 0.2 eV per At atom, lowered KAtF₄'s by as much, and narrowed the astatides' gaps by up to 0.9 eV.", "The ground state's two gaps alone don't show whether spin–orbit coupling has inverted the bands.", "Without spin–orbit coupling, the gap in r²SCAN+rVV10 of a compound of Pb, Bi or Po can be far wider than the real one, as it is in PbTe and Bi₂Te₃.", "With spin–orbit coupling a gap in r²SCAN+rVV10 is usually too narrow, unless the bands are inverted, so it needn't be nearer the real one than the gap without."], "caution": "Some of these results are doubtful; see the notes after them.", "values": {"r²SCAN_gap_without_the_coupling_eV": 1.3, "r²SCAN_gap_with_the_coupling_eV": 0.08, "valence_top_at": "near k = (0.03, 0.02, 0.49)", "conduction_bottom_at": "near k = (0.02, 0.02, 0.5)", "valence_spin_splitting_meV": 190, "conduction_spin_splitting_meV": 440, "conduction_spin_splitting_coefficient_α_eV_Å": 3.9}, "structure": {"cell": {"a": 4.392, "c": 7.076}, "sites": [["Bi", "1a", 0, 0, 0], ["Te", "1b", "1/3", "2/3", 0.2387], ["At", "1c", "2/3", "1/3", 0.6922]], "relaxed_in": "r²SCAN+rVV10", "starting_structure": "a guess, made by putting other elements into another crystal's structure, with its cell estimated from like compounds, by learned potentials and a fit to DFT's volumes"}, "ground_state": {"method": "r²SCAN+rVV10", "program": "dft", "energy_above_hull_meV_per_atom": 0, "magnetic_order": "none"}, "notes_on_the_results": {"notes": ["In so narrow a gap the coupling may have inverted the bands, which this calculation doesn't check.", "Without the coupling, the conduction edge at A has three levels within 606 meV. With it, the second pair of levels there lies 1.48 eV higher than the first, and the third 1.98 eV higher. The closest fit to one threefold level has a split-off energy of 1.65 eV. That doesn't count as a value, since levels so far apart may be unrelated, and fit by chance.", "Without the coupling, the valence edge isn't a threefold level that lies clear of the other bands, so it gets no split-off energy.", "Spins at the valence edge: the band's two branches lie 192 meV apart. The edge lies 0.076 Å⁻¹ from A, where time reversal makes them meet, and 232 meV higher than the band there. That is more than the splitting, so the edge has been moved by something else, and no linear coefficient describes it. Close to A the band's branches part by 2αk, with α of 0.18 eV Å across [0 0 1] and next to nothing along it, which doesn't count as the edge's.", "Spins at the conduction edge: the band's two branches lie 442 meV apart. The edge lies 0.063 Å⁻¹ from A, where time reversal makes them meet, and 168 meV lower than the band there. Near A they part by 2αk, with a linear coefficient α of 3.92 eV Å across [0 0 1] and next to nothing along it. The spins circle round the point at right angles to k, in Rashba's pattern. Their component along any one axis makes up at most 50% of their squared length, with each direction of k weighted by its splitting squared. Rashba's pattern makes up 100% of the spins' squared length, with the same weights."]}, "run_times": {"this_property": ["r²SCAN single point, 2 runs (3 atoms): 6 s (108 k-points) and 16 s (450 k-points) on 4 vCPUs (Intel Xeon).", "r²SCAN single point with band energies, 4 runs (3 atoms, 108 k-points): from 8 s (bands at 15 k-points) to 15 s (bands at 69 k-points) on 4 vCPUs (Intel Xeon), summing to 40 s.", "r²SCAN+SOC single point with band energies (3 atoms, 108 k-points, with a search for the band edges over many further k-points): 54 s on 16 vCPUs (Intel Xeon).", "Together these used 19 vCPU-minutes."]}}